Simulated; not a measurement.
{"formula": "Ca2Pd3CuSn4", "space_group": "P-4m2", "property": "plasma frequency and Fermi velocity", "method": {"name": "r²SCAN", "program": "The DFT code and BoltzTraP2 26.3.1", "known_error": "In our tests on 28 metals, its plasma frequencies missed the measured ones by 13% in the median and were mostly too high, most of all in the magnets Fe and FeSn, at 1.7 and 2.6 times the measured."}, "notes": ["BoltzTraP2 interpolated the bands from 1507 irreducible k-points. The sums over the Fermi surface are at 300 K, without spin–orbit coupling. The plasma frequency is Drude's, unscreened. All electrons are taken to have one mean free path λ, which isn't calculated. Correlations that make electrons heavier are left out."], "values": {"plasma_frequency_eV": 5.15, "rms_fermi_velocity_1e5_m_per_s": 7.17, "resistivity_times_mean_free_path_1e-16_ohm_m2": 13.7, "lowest_plasma_frequency_eV": 3.7, "highest_plasma_frequency_eV": 5.74, "resistivity_times_mean_free_path_along_best_axis_1e-16_ohm_m2": 10.9, "resistivity_times_mean_free_path_along_worst_axis_1e-16_ohm_m2": 28.3}, "structure": {"cell": {"a": 4.506, "c": 10.859}, "sites": [["Ca", "2g", 0, 0.5, 0.2403], ["Pd", "1a", 0, 0, 0], ["Pd", "2g", 0, 0.5, 0.6354], ["Cu", "1b", 0.5, 0.5, 0], ["Sn", "1c", 0.5, 0.5, 0.5], ["Sn", "1d", 0, 0, 0.5], ["Sn", "2g", 0, 0.5, 0.8763]], "relaxed_in": "r²SCAN", "starting_structure": "a calculated one from the Alexandria database"}, "ground_state": {"method": "r²SCAN", "program": "dft", "energy_above_hull_meV_per_atom": 40, "magnetic_order": "none"}, "notes_on_the_results": {"notes": ["The plasma frequency is 5.74 eV in the ab plane and 3.70 along c, with a root mean square of 5.15. On their own k-mesh, these sums have 0.43 states per eV and atom at the Fermi level.", "The resistivity times λ is 10.9 × 10⁻¹⁶ Ω m² in the ab plane and 28.3 along c, with a harmonic mean of 13.7."]}, "run_times": {"this_property": ["r²SCAN single point with band energies (10 atoms, 196 k-points, bands at 42 k-points): 31 s on 4 vCPUs (AMD EPYC).", "r²SCAN single point with band energies, 9 runs (10 atoms, 196 k-points): from 19 s (bands at 105 k-points) to 48 s (bands at 320 k-points) on 16 vCPUs (AMD EPYC), summing to 5.2 min.", "BoltzTraP2, band interpolation and Boltzmann transport, 5 runs (10 atoms): from 7 s (7 bands, 234 irreducible k-points) to 30 s (7 bands, 1,507 irreducible k-points) on 4 vCPUs (Intel Xeon), summing to 73 s.", "Together these used 90 vCPU-minutes."]}}